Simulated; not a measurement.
{"formula": "KCr5O8", "space_group": "C2/m", "property": "refractive index and optical absorption", "method": {"name": "r²SCAN+U by independent particles, moved to HSE06's gap, without excitons, local fields, phonons or spin–orbit coupling", "program": "dft", "known_error": "We have no test on magnets, and in our tests on 54 other crystals with direct gaps over 1.2 eV, it missed the refractive index measured below the gap by 3% on average."}, "notes": ["In a magnet one shift for all transitions is crude, and those within an ion's own shell, which colour many such crystals, are missing.", "The onsets share the error of HSE06's gap. In our tests on 44 magnetic insulators of 3d metals, HSE06 missed the measured gap, mostly an edge of absorption, by 0.7 eV on average, and was usually too wide.", "The remaining notes are on the crystal's structure and ground state.", "In our tests on oxides, the gap in r²SCAN with a U missed measured ones by 0.5 eV on average, and was about as often too wide as too narrow.", "r²SCAN+U can choose the wrong magnetic order, or give one to a crystal that really has none."], "structure": {"cell": {"a": 14.878, "b": 2.962, "c": 7.322, "beta": 106.11}, "sites": [["K", "2a", 0, 0, 0], ["Cr", "2d", 0, 0.5, 0.5], ["Cr", "4i", 0.1585, 0, 0.4611], ["Cr", "4i", 0.2039, 0, 0.8343], ["O", "4i", 0.079, 0, 0.6354], ["O", "4i", 0.2665, 0, 0.3496], ["O", "4i", 0.3262, 0, 0.0234], ["O", "4i", 0.4147, 0, 0.6701]], "relaxed_in": "r²SCAN+U (U = 1 eV on Cr)", "starting_structure": "a calculated one from the Open Quantum Materials Database"}, "values": {"refractive_index_at_long_wavelengths": 2.08, "electronic_permittivity": 4.35, "refractive_index_at_589_nm": 2.14, "refractive_index_at_589_nm_by_polarisation": {"at 28° from a": 2.09, "at 44° from c": 2.12, "along b": 2.2}, "birefringence_at_long_wavelengths": 0.099, "birefringence_at_589_nm": 0.109, "abbe_number": 28, "onset_of_direct_absorption_at_1_per_μm_eV": 4.53, "onset_above_band_gap_eV": 0.25, "onset_of_direct_absorption_at_10_per_μm_eV": 4.84, "direct_absorption_at_589_nm_per_μm": 0, "efficiency_of_an_ideal_solar_cell_0.5_μm_thick_by_direct_absorption_percent": 0.0}, "ground_state": {"method": "r²SCAN+U", "program": "dft", "energy_above_hull_meV_per_atom": 20, "magnetic_order": "antiferromagnetic"}, "notes_on_the_results": {"notes": ["Every transition is moved up by 1.51 eV, which makes the least direct gap 4.43 eV, as in HSE06. The band gap in HSE06 is 4.27 eV, and without phonons nothing is absorbed between the two.", "The transition across r²SCAN+U's least direct gap is forbidden or nearly so: its Kane energy 2|p|²/m is under 0.01 eV. The first transition at that point whose mean Kane energy is 1 eV or more lies 2.98 eV higher.", "Some polarisation reaches 1 per μm at 4.51 eV, and at 4.66 eV all of them do, a spread of 0.16 eV. The first polarisation lies at 6° from c and the last nearly perpendicular to the bc plane, 79° apart.", "Up to 11 eV, the mean ε₂, smoothed by 0.1 eV, has peaks of 3.7 at 5.7 eV and 6.7 at 7.8 eV."]}, "run_times": {"this_property": ["HSE06 single point with band energies (28 atoms, 30 k-points, bands at 10 k-points, spin-polarised): 39 s on 16 vCPUs (AMD EPYC).", "r²SCAN+U single point with independent-particle optics (28 atoms, 196 k-points, 98-point k-mesh for the optics, 250 bands, k·p interpolation between the k-points, spin-polarised): 3.5 min on 16 vCPUs (Intel Xeon).", "r²SCAN+U single point with independent-particle optics (28 atoms, 196 k-points, 1 k-point for the optics, 91 empty bands, spin-polarised): 73 s on 16 vCPUs (Intel Xeon).", "Together these used 86 vCPU-minutes."]}}